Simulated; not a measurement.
{"formula": "Fe3NiN", "space_group": "Pm-3m", "property": "magnetic moments under pressure", "method": {"name": "r²SCAN, from cells of slightly less and more volume with the shape and atoms relaxed, at 0 K", "program": "dft", "known_error": "In our tests of r²SCAN on three strongly magnetic metals, the net moment's fall with pressure was within 12% of the measured one in two of them, but three times too small in YFe₂, and in 29 crystals whose d ln m/d ln V was 1 or more, another meta-GGA found no magnetic order in half, and typically differed by a factor of two in the rest."}, "notes": ["The remaining notes are on the crystal's structure and ground state.", "r²SCAN can give a metal moments that are too large, or that the real one lacks, and can choose the wrong order."], "caution": "Some of these results are doubtful; see the notes after them.", "values": {"log_moment_slope_with_log_volume": null, "hydrostatic_bulk_modulus_GPa": 207}, "structure": {"cell": {"a": 3.766}, "sites": [["Fe", "3c", 0, 0.5, 0.5], ["Ni", "1a", 0, 0, 0], ["N", "1b", 0.5, 0.5, 0.5]], "relaxed_in": "r²SCAN", "starting_structure": "a calculated one from the Materials Project"}, "ground_state": {"method": "r²SCAN", "program": "dft", "energy_above_hull_meV_per_atom": 57, "magnetic_order": "ferromagnetic"}, "notes_on_the_results": {"notes": ["With 2% less and more volume (steps of 0.02 in ln V), and the shape and atoms relaxed, in the same magnetic order, the pressure changes by +4.12 and −4.14 GPa, which is a bulk modulus of 207 GPa.", "The integral of the spin density's size, which is 1.98 μB per atom, changes by −1.43% when squeezed and by +0.79% when stretched. Those make no single slope, as where the spin state changes. The squeezed side alone gives a d ln m/d ln V of 0.71 and the stretched side 0.39, and neither counts as a result.", "The remaining notes are on the crystal's structure and ground state.", "Learned potentials relaxed some other structures of this formula and put them higher, and DFT didn't calculate them, so one may still be lower."]}, "run_times": {"this_property": ["r²SCAN relaxation in a fixed cell, 3 runs (5 atoms, 13×13×13 k-mesh, spin-polarised, 1 step): 6 to 8 s each on 16 vCPUs (AMD EPYC), summing to 22 s."]}}